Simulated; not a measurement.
{"material": "P-31m Ta₂N(10-10) on Fm-3m HfN(100)", "family": "joints between two conductors", "design": {"substrate": "HfN", "film": "Ta2N", "fit": 1}, "method": "One abrupt interface between two stoichiometric slabs in vacuum, at 0 K, with the film strained to the substrate. Indices are on the axes of each space group's standard setting. Each crystal was relaxed beforehand in r²SCAN+rVV10 in VASP. The learned potential PET-MAD ranked its faces and endings, and with D3 chose the arrangement, and but for magnetic metals and some other magnets set the film's thinning and inner displacements and each slab's far face, which DFT holds as they are. r²SCAN+rVV10 in our DFT code (PAW, 480 eV, dipole correction) relaxed up to 6 Å on each side of the interface, and the same atoms of each slab alone, for up to three pairs of endings. The values are those of the pair with the highest work of separation less the cost of its two cuts, which is the potential's less what the bare slabs gain in DFT.", "check_against_measurements": {"summary": "The works were compared with published values for 30 pairs. The 6 pairs of solid elements, whose values rest on estimated surface energies, were 0.27 J/m² off (root mean square), but the 24 of a metal on a carbide, nitride or boride, mostly measured as liquid drops and then raised by 28% (the median by which the solid metals' calculated surface energies exceed their liquids' measured surface tensions), were 1.3 J/m² too high on average, and their differences hardly beat predicting none (1.15 against 1.26 J/m²). The work functions of 41 faces, nearly all of elements, were 0.31 eV off, and 0.11 eV too low on average. Works between other compounds, and the distance, are unchecked. About a fifth of the library was added after this comparison: most of its magnets, ordered alloys and semimetals, every crystal of over 24 atoms, and those with Pr, Nd or a noble gas.", "properties": {"work of separation": {"bar": "missed, with an error in a change of 1.18 J/m², against a bar of 0.45 and 1.44 for predicting no change", "least_change_taken_as_resolved": "1.45 J/m²"}, "contact potential": {"bar": "missed, with an error in a change of 0.41 eV, against a bar of 0.30 and 0.82 for predicting no change", "least_change_taken_as_resolved": "0.45 eV"}}}, "warnings": ["Nothing tests how far the two crystals would react in time, or whether this interface could be grown. Other faces, endings or oxygen contents can give very different values."], "substrate": {"formula": "HfN", "space_group": "Fm-3m", "lattice_lengths_A": [4.514, 4.514, 4.514], "face": "(100)", "cells_in_the_ending": 1, "outer_planes_before_relaxing": "HfN, HfN at 2.3 Å", "on_the_relaxed_bare_face": "each element's outermost atom lies at a depth of 0.0 Å for N and 0.1 Å for Hf", "bare_work_function_eV": 2.2}, "film": {"formula": "Ta2N", "space_group": "P-31m", "lattice_lengths_A": [5.279, 5.279, 4.923], "face": "(10-10)", "cells_in_the_ending": 1, "outer_planes_before_relaxing": "Ta₂N, Ta₂N at 1.5 Å", "on_the_relaxed_bare_face": "each element's outermost atom lies at a depth of 0.0 Å for N and 0.1 Å for Ta", "note": "The lattice lengths are the unstrained crystal's, and the bare levels the strained film's.", "bare_work_function_eV": 4.25}, "fit": "2 cells of Ta₂N(10-10) on 5 of HfN(100), with [1-21-3] along [01-3], in 50.9 Å² and 114 atoms; the film is strained by +2.5% and −4.4% in the plane and +0.8% along its normal", "values": {"work_of_separation_J_per_m2": 3.09, "shortest_distance_across_A": 2.2, "contact_potential_eV": 2.06}, "standard_errors": {}, "definitions": {"work_of_separation_J_per_m2": "The energy to part the interface into two relaxed slabs, with the film still strained.", "shortest_distance_across_A": "The shortest distance between an atom of the substrate and one of the film.", "contact_potential_eV": "The film's work function less the substrate's, on the bare faces that join."}, "search": ["the learned potential PET-MAD, with D3's dispersion, relaxed 32 placings, and has a work of separation of 3.00 J/m² for this one", "HfN ends, before relaxing and in one cell of its face, in HfN, HfN at 2.3 Å", "Ta₂N ends, before relaxing and in one cell of its face, in Ta₂N, Ta₂N at 1.5 Å"], "other_endings": [], "bonding": "shortest distance across 2.20 Å (N–Hf, the film's atom first); contacts within 1.17 times their covalent radii and 0.7 Å of both atoms' shortest: N–Hf 3.9 per nm² at 2.20 Å, Ta–N 3.9 per nm² at 2.26 Å, Ta–Hf 7.9 per nm² at 2.80–2.93 Å", "structure": {"cell_A": [[3.192, 6.384, 0.0], [-6.384, 3.192, 0.0], [0.0, 0.0, 40.32]], "symbols": "Hf N Hf N Hf N Hf N Hf N Hf N Hf N Hf N Hf N Hf N Hf N Hf N Hf N Hf N Hf N Hf N Hf N Hf N Hf N Hf N Hf N Hf N Hf N Hf N Hf N Hf N Hf N Hf N Hf N Hf N Ta Ta N Ta Ta N Ta Ta N Ta Ta N Ta Ta N Ta Ta N Ta Ta N Ta Ta N Ta Ta N Ta Ta N Ta Ta N Ta Ta N Ta Ta N Ta Ta N Ta Ta N Ta Ta N Ta Ta N Ta Ta N", "substrate_atoms": 60, "positions_from_the_learned_potential_A": [[-1.59, 4.79, 7.35], [-3.19, 3.19, 7.15], [-3.19, 3.19, 9.51], [-1.59, 4.79, 9.49], [-1.6, 4.79, 11.76], [-3.19, 3.19, 11.76], [-3.19, 3.19, 14.0], [-1.6, 4.79, 13.97], [-1.57, 4.78, 16.21], [-3.19, 3.19, 16.24], [-3.19, 3.19, 18.43], [-1.57, 4.81, 18.34], [-1.59, 7.98, 7.35], [-3.19, 6.38, 7.15], [-3.19, 6.38, 9.51], [-1.59, 7.98, 9.49], [-1.6, 7.98, 11.76], [-3.19, 6.38, 11.76], [-3.2, 6.39, 14.01], [-1.6, 7.98, 13.97], [-1.63, 7.99, 16.21], [-3.22, 6.38, 16.28], [-3.13, 6.25, 18.5], [-1.62, 7.96, 18.34], [-4.78, 4.79, 7.35], [-6.38, 3.19, 7.15], [-6.38, 3.19, 9.51], [-4.78, 4.79, 9.49], [-4.79, 4.79, 11.76], [0.0, 0.0, 11.76], [-0.01, 0.01, 14.02], [-4.79, 4.79, 14.04], [-4.83, 4.78, 16.32], [3.18, 6.38, 16.37], [3.15, 6.32, 18.92], [-4.8, 4.71, 18.58], [1.6, 4.79, 7.35], [0.01, 3.19, 7.15], [0.0, 3.19, 9.51], [1.6, 4.79, 9.49], [1.6, 4.79, 11.76], [-0.0, 3.19, 11.76], [0.0, 3.19, 14.02], [1.6, 4.79, 14.07], [1.59, 4.79, 16.32], [0.02, 3.2, 16.37], [0.04, 3.25, 18.92], [1.59, 4.79, 18.88], [-1.59, 1.6, 7.35], [0.01, 6.38, 7.15], [0.0, 6.38, 9.51], [-1.59, 1.6, 9.49], [-1.6, 1.6, 11.76], [-0.0, 6.38, 11.76], [0.01, 6.38, 14.01], [-1.6, 1.6, 14.04], [-1.56, 1.6, 16.32], [0.02, 6.39, 16.28], [-0.06, 6.52, 18.5], [-1.58, 1.68, 18.58], [0.4, 5.55, 33.01], [-2.02, 2.44, 33.01], [-0.81, 3.99, 33.17], [0.4, 3.06, 31.6], [-2.02, 4.91, 31.6], [0.79, 7.18, 31.67], [-2.01, 2.22, 30.08], [0.39, 5.75, 30.08], [-0.81, 3.99, 30.05], [-2.01, 4.95, 28.53], [0.39, 3.03, 28.53], [1.58, 4.79, 28.56], [-2.0, 2.28, 27.0], [0.38, 5.7, 27.0], [-1.61, 6.38, 27.0], [0.4, 3.03, 25.48], [-2.02, 4.94, 25.47], [-3.2, 3.19, 25.44], [0.33, 5.73, 23.95], [-2.02, 2.2, 23.93], [-0.83, 3.95, 23.95], [0.38, 3.01, 22.44], [-2.05, 4.83, 22.31], [-3.99, 5.63, 22.4], [-1.87, 2.07, 20.79], [0.42, 5.52, 21.05], [-0.8, 3.87, 20.86], [-4.39, 3.95, 33.01], [-3.62, 7.22, 33.01], [-2.4, 8.78, 33.17], [-1.19, 7.85, 31.6], [2.77, 6.51, 31.6], [-4.0, 5.58, 31.67], [-3.6, 7.01, 30.08], [-4.4, 4.16, 30.08], [-2.41, 8.78, 30.05], [2.78, 6.54, 28.53], [-1.2, 7.82, 28.53], [-3.2, 3.19, 28.56], [-3.6, 7.06, 27.0], [-4.41, 4.1, 27.0], [-0.01, 1.59, 27.0], [-1.19, 7.81, 25.47], [2.77, 6.54, 25.48], [1.59, 4.79, 25.44], [-4.38, 4.17, 23.93], [-3.54, 7.03, 23.95], [-2.38, 8.81, 23.95], [-1.16, 7.94, 22.3], [2.8, 6.55, 22.43], [0.78, 7.13, 22.39], [-3.63, 7.25, 21.05], [-4.53, 4.31, 20.79], [-2.4, 8.9, 20.86]], "relaxed_positions_A": [[-1.59, 4.79, 7.35], [-3.19, 3.19, 7.15], [-3.19, 3.19, 9.51], [-1.59, 4.79, 9.49], [-1.6, 4.79, 11.76], [-3.19, 3.19, 11.76], [-3.19, 3.19, 14.05], [-1.6, 4.78, 13.98], [-1.56, 4.79, 16.24], [-3.19, 3.19, 16.26], [-3.19, 3.19, 18.44], [-1.58, 4.8, 18.38], [-1.59, 7.98, 7.35], [-3.19, 6.38, 7.15], [-3.19, 6.38, 9.51], [-1.59, 7.98, 9.49], [-1.6, 7.98, 11.76], [-3.19, 6.38, 11.76], [-3.21, 6.39, 14.05], [-1.59, 7.99, 13.98], [-1.63, 7.97, 16.24], [-3.21, 6.37, 16.32], [-3.14, 6.29, 18.55], [-1.62, 7.97, 18.38], [-4.78, 4.79, 7.35], [-6.38, 3.19, 7.15], [-6.38, 3.19, 9.51], [-4.78, 4.79, 9.49], [-4.79, 4.79, 11.76], [0.0, 0.0, 11.76], [-0.01, -0.0, 14.04], [-4.79, 4.79, 14.03], [-4.82, 4.77, 16.35], [3.17, 6.38, 16.39], [3.16, 6.3, 18.94], [-4.82, 4.71, 18.59], [1.6, 4.79, 7.35], [0.01, 3.19, 7.15], [0.0, 3.19, 9.51], [1.6, 4.79, 9.49], [1.6, 4.79, 11.76], [0.0, 3.19, 11.76], [0.01, 3.2, 14.04], [1.6, 4.79, 14.03], [1.59, 4.79, 16.33], [0.02, 3.2, 16.39], [0.03, 3.28, 18.95], [1.59, 4.79, 18.66], [-1.59, 1.6, 7.35], [0.01, 6.38, 7.15], [0.0, 6.38, 9.51], [-1.59, 1.6, 9.49], [-1.6, 1.6, 11.76], [0.0, 6.38, 11.76], [0.01, 6.38, 14.05], [-1.59, 1.6, 14.03], [-1.56, 1.61, 16.35], [0.01, 6.4, 16.32], [-0.06, 6.48, 18.55], [-1.57, 1.67, 18.59], [0.41, 5.55, 33.07], [-2.01, 2.44, 33.06], [-0.8, 3.99, 33.22], [0.41, 3.06, 31.65], [-2.01, 4.91, 31.65], [0.8, 7.18, 31.72], [-2.0, 2.22, 30.13], [0.4, 5.76, 30.13], [-0.8, 3.99, 30.1], [-2.0, 4.95, 28.58], [0.4, 3.03, 28.58], [1.59, 4.79, 28.61], [-1.99, 2.28, 27.05], [0.39, 5.7, 27.05], [-1.6, 6.38, 27.05], [0.42, 3.03, 25.5], [-2.02, 4.95, 25.5], [-3.19, 3.19, 25.5], [0.34, 5.74, 23.99], [-2.0, 2.23, 23.99], [-0.81, 3.96, 24.0], [0.41, 2.99, 22.43], [-2.04, 4.81, 22.37], [-3.96, 5.57, 22.45], [-1.87, 2.06, 20.8], [0.39, 5.56, 21.15], [-0.79, 3.88, 20.9], [-4.38, 3.96, 33.07], [-3.61, 7.23, 33.06], [-2.39, 8.78, 33.22], [-1.18, 7.85, 31.65], [2.78, 6.51, 31.65], [-3.99, 5.59, 31.72], [-3.59, 7.01, 30.13], [-4.39, 4.16, 30.13], [-2.4, 8.78, 30.1], [2.78, 6.54, 28.58], [-1.19, 7.82, 28.58], [-3.19, 3.19, 28.61], [-3.59, 7.07, 27.05], [-4.4, 4.1, 27.05], [-0.0, 1.6, 27.05], [-1.18, 7.81, 25.51], [2.76, 6.55, 25.5], [1.59, 4.79, 25.49], [-4.39, 4.16, 23.99], [-3.54, 7.03, 23.99], [-2.39, 8.81, 24.0], [-1.16, 7.96, 22.37], [2.78, 6.58, 22.43], [0.76, 7.2, 22.45], [-3.59, 7.21, 21.15], [-4.52, 4.32, 20.8], [-2.41, 8.89, 20.9]], "largest_force_eV_per_A": 0.026}, "run_times": ["structure search with the learned potential PET-MAD and D3 (114 atoms): 231 s on 16 vCPUs (AMD EPYC).", "r²SCAN+rVV10 relaxation of a slab in our DFT code, 3 runs (54 to 114 atoms): 38 to 247 s each on 16 vCPUs (AMD EPYC).", "r²SCAN+rVV10 single point of a slab in our DFT code, 3 runs (54 to 114 atoms): 61 to 463 s each on 16 vCPUs (AMD EPYC)."]}